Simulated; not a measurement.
{"formula": "Mg3RuRh2In3", "space_group": "P-62m", "property": "orbital make-up of the electronic states", "method": {"name": "r²SCAN, with Löwdin's projections of the states", "program": "our DFT code", "known_error": "In our tests on 61 crystals, our DFT code and VASP agreed within 0.05 eV on a centre and 1 point on a share nine times in ten, but another choice of orbitals often changes a share by 10 to 60% of itself, and typically moves a centre by 0.1 eV, or by 0.3 for an early metal's d and 0.7 for a metal's p."}, "notes": ["Our DFT code projects the states on free atoms' orbitals, made orthogonal by Löwdin's method, and our own script averages over energy, so counts and shares are approximate.", "A shell's centre is the mean energy of the middle 80% of its filled states, over all its element's atoms, and its marks are the means around their 10% and 90% points. Its count includes its share of the bonds, so a formally empty shell has one too.", "Energies are from the Fermi level, and states are counted down to −12 eV, or −17 for In 5s and In 5p. A shell may have gaps between its marks, so its centre is a mean and needn't be a level. Weight in a distant band can pull a mark far out, and the centre too.", "Densities of states are of both spins, and are converged to about 5%, except beside narrow peaks and in dips. Those at the Fermi level are averaged over about 0.1 eV, so beside a steep edge they take in its tail.", "The rest of the states lies in shells that aren't named, such as most elements' outer s, or in no orbital, as between the atoms. Most metals' empty p shells aren't projected on, so their neighbours' counts and shares take in part of that weight.", "These states are calculated without spin–orbit coupling, which would split In 5p."], "structure": {"cell": {"a": 7.633, "c": 3.18}, "sites": [["Mg", "3f", 0.3841, 0, 0], ["Ru", "1a", 0, 0, 0], ["Rh", "2d", "1/3", "2/3", 0.5], ["In", "3g", 0.7129, 0, 0.5]], "relaxed_in": "r²SCAN", "starting_structure": "a calculated one from the Alexandria database"}, "values": {"filled_shells": {"Ru 4d": {"electrons_per_atom": 7.7, "centre_eV": -1.64, "lower_mark_eV": -3.7, "upper_mark_eV": -0.5}, "Rh 4d": {"electrons_per_atom": 8.7, "centre_eV": -1.95, "lower_mark_eV": -3.3, "upper_mark_eV": -1.0}, "In 5s": {"electrons_per_atom": 1.3, "centre_eV": -6.03, "lower_mark_eV": -8.2, "upper_mark_eV": -2.1}, "In 5p": {"electrons_per_atom": 2.4, "centre_eV": -3.2, "lower_mark_eV": -6.3, "upper_mark_eV": -0.7}}, "states_at_the_fermi_level_per_eV_per_atom": 0.38, "mean_states_per_eV_per_atom_in_ranges_from_the_fermi_level": {"−1.5 to 0 eV": 0.86, "−0.3 to 0 eV": 0.46, "0 to 0.3 eV": 0.39, "0 to 1.5 eV": 0.38}, "shares_at_the_fermi_level_percent": {"In 5p": 33, "Ru 4d": 23, "Rh 4d": 23, "In 5s": 6, "the rest": 16}, "states_at_the_fermi_level_per_eV_per_atom_of_its_element": {"Ru 4d": 0.77, "Rh 4d": 0.38, "In 5s": 0.063, "In 5p": 0.37}}, "ground_state": {"method": "r²SCAN", "program": "our DFT code", "energy_above_hull_meV_per_atom": 110, "magnetic_order": "none"}, "notes_on_the_results": {"notes": ["Within 1.5 eV of the Fermi level the density of states, per eV and atom and averaged over about 0.1 eV, is highest (1.67) at the lower end of that range. Within 1.5 eV of the Fermi level it is lowest (0.24) at +1.45 eV."]}, "run_times": {"this_property": ["Our DFT code, r²SCAN single point with density of states (9 atoms, 396 k-points, 2,100-point k-mesh for the density of states): 15 s on 16 vCPUs (AMD EPYC)."]}}